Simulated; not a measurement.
{"formula": "LaYSi", "space_group": "I4/mmm", "property": "electric field gradients and quadrupole couplings", "method": {"name": "r²SCAN", "program": "dft", "known_error": "In our tests on 74 crystals, none a known magnet or with a U, 83 quadrupole couplings lay typically 10% from the measured ones, but small ones can be far off, and in four salts with nearly degenerate d orbitals Fe's Mössbauer splittings were mostly 1.6 to 3 times too large."}, "notes": ["The gradients are for atoms at rest. Vzz is the tensor's principal value of largest size. A coupling is the size of eQVzz/h, for the isotope's tabulated quadrupole moment Q (Stone, IAEA, INDC(NDS)-0833, 2021).", "The gradients are those of the magnetic state, whose order, uneven filling of the orbitals or slight distortion can give a site a gradient or an asymmetry that the structure's symmetry forbids. Where it makes a site's atoms differ, the largest is given. An NQR line leaves out the hyperfine field of that order, which would split it.", "The remaining notes are on the crystal's structure and ground state.", "r²SCAN can give a metal moments that are too large, or that the real one lacks, and can choose the wrong order."], "caution": "Some of these results are doubtful; see the notes after them.", "values": {"sites": {"La": {"Vzz_1e21_V_per_m2": -0.71, "asymmetry": 0.0, "Vzz_axis": "along c (towards a neighbouring Si)", "isotope": "139La", "quadrupole_coupling_size_MHz": 3.53, "highest_NQR_line_MHz": 0.757}, "Y": {"Vzz_1e21_V_per_m2": 8.37, "asymmetry": 0.68}, "Si": {"Vzz_1e21_V_per_m2": -0.85, "asymmetry": 0.0}}}, "structure": {"cell": {"a": 4.522, "c": 16.634}, "sites": [["La", "4e", 0, 0, 0.1812], ["Y", "4c", 0, 0.5, 0], ["Si", "4e", 0, 0, 0.3754]], "relaxed_in": "r²SCAN", "starting_structure": "a guess, made by putting other elements into another crystal's structure, and relaxing or resizing it with learned potentials"}, "ground_state": {"method": "r²SCAN", "program": "dft", "energy_above_hull_meV_per_atom": 35, "magnetic_order": "ferromagnetic"}, "notes_on_the_results": {"notes": ["At Y and Si, a coarser mesh of k-points may change the gradient by up to a quarter, or by 0.04 × 10²¹ V/m² where it is small."]}, "run_times": {"this_property": ["r²SCAN single point with electric field gradients, 2 runs (6 atoms, spin-polarised): 28 s (2,352 k-points) and 43 s (1,125 k-points) on 16 vCPUs."]}}